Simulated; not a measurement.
{"formula": "Ir3InB2", "space_group": "Pmma", "property": "electric field gradients and quadrupole couplings", "method": {"name": "r²SCAN", "program": "dft", "known_error": "These runs use's own PAW data, which differ from the ground state's."}, "notes": ["The gradients are for atoms at rest. Vzz is the tensor's principal value of largest size. A coupling is the size of eQVzz/h, for the isotope's tabulated quadrupole moment Q (Stone, IAEA, INDC(NDS)-0833, 2021). A site's number counts its element's sites in the structure's order.", "Spin–orbit coupling is left out, which can move the gradients at and beside Ir and In. In our tests it moved some heavy elements' by next to nothing, and Bi's in Bi₂Se₃ by over half."], "caution": "Some of these results are doubtful; see the notes after them.", "structure": {"cell": {"a": 5.695, "b": 2.925, "c": 9.212}, "sites": [["Ir", "2a", 0, 0, 0], ["Ir", "4j", 0.0025, 0.5, 0.2718], ["In", "2e", 0.25, 0, 0.5093], ["B", "2e", 0.25, 0, 0.1944], ["B", "2f", 0.25, 0.5, 0.8965]], "relaxed_in": "r²SCAN", "starting_structure": "a calculated one from the Alexandria database"}, "values": {"sites": {"Ir1": {"Vzz_1e21_V_per_m2": 5.85, "asymmetry": 0.04, "Vzz_axis": "along a", "isotope": "191Ir", "quadrupole_coupling_size_MHz": 115, "highest_NQR_line_MHz": 57.7}, "Ir2": {"Vzz_1e21_V_per_m2": -8.44, "asymmetry": 0.82, "Vzz_axis": "at 39° to its shortest bond (to B)", "isotope": "191Ir", "quadrupole_coupling_size_MHz": 166, "highest_NQR_line_MHz": 92.1}, "In": {"Vzz_1e21_V_per_m2": -7.41, "asymmetry": 0.14, "isotope": "115In", "quadrupole_coupling_size_MHz": 138, "highest_NQR_line_MHz": 23.0}, "B1": {"Vzz_1e21_V_per_m2": 0.74, "asymmetry": 0.12, "isotope": "11B", "quadrupole_coupling_size_MHz": 0.722, "highest_NQR_line_MHz": 0.362}, "B2": {"Vzz_1e21_V_per_m2": 0.76, "asymmetry": 0.14, "isotope": "11B", "quadrupole_coupling_size_MHz": 0.744, "highest_NQR_line_MHz": 0.373}}}, "ground_state": {"method": "r²SCAN", "program": "dft", "energy_above_hull_meV_per_atom": 57, "magnetic_order": "none"}, "notes_on_the_results": {"notes": ["By Löwdin's projections in the DFT code, Ir1's d orbitals hold 7.79 electrons, and dxy + dx²−y² − (dxz + dyz)/2 − dz² is +0.29, with z along the axis of Vzz; Ir2's d orbitals hold 7.96 electrons, and dxy + dx²−y² − (dxz + dyz)/2 − dz² is +0.18, with z along the axis of Vzz. These counts move charge from anions to cations, so they compare only between sites with like neighbours, and to about 0.03 electron. A positive imbalance makes Vzz more positive, but uneven p orbitals, which aren't counted, often outweigh it.", "The gradient at Ir1 and Ir2 is less sure than the known error says.", "At In, B1 and B2, a coarser mesh of k-points may change the gradient by up to a quarter, or by 0.04 × 10²¹ V/m² where it is small.", "Where the asymmetry is near 1, Vzz's sign and axis say little."]}, "run_times": {"this_property": ["r²SCAN single point with electric field gradients (12 atoms, 1,200 k-points): 22 s on 4 vCPUs (AMD EPYC).", "r²SCAN single point with electric field gradients on a coarser k-mesh as a check (12 atoms, 576 k-points): 34 s on 4 vCPUs (Intel Xeon).", "r²SCAN single point (12 atoms, 576 k-points): 44 s on 4 vCPUs (AMD EPYC).", "Together these used 6.7 vCPU-minutes."]}}